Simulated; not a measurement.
{"formula": "TlNiO3", "space_group": "Pnma", "property": "magnetic moments under pressure", "method": {"name": "r²SCAN+U (U = 2.4 eV on Ni), from cells of slightly less and more volume with the shape and atoms relaxed, at 0 K", "program": "dft", "known_error": "In our tests of r²SCAN on three strongly magnetic metals, the net moment's fall with pressure was within 12% of the measured one in two of them, but three times too small in YFe₂, and in 29 crystals whose d ln m/d ln V was 1 or more, another meta-GGA found no magnetic order in half, and typically differed by a factor of two in the rest."}, "notes": ["The values leave out spin–orbit coupling.", "The remaining notes are on the crystal's structure and ground state.", "The measured crystal that matches it was made under high pressure, and may be only metastable at normal pressure.", "r²SCAN+U can choose the wrong magnetic order, or give one to a crystal that really has none."], "caution": "Some of these results are doubtful; see the notes after them.", "values": {"log_moment_slope_with_log_volume": 1.41, "hydrostatic_bulk_modulus_GPa": 171}, "structure": {"cell": {"a": 5.373, "b": 7.611, "c": 5.25}, "sites": [["Tl", "4c", 0.0494, 0.25, 0.4844], ["Ni", "4a", 0, 0, 0], ["O", "4c", 0.457, 0.25, 0.6043], ["O", "8d", 0.2055, 0.5568, 0.7031]], "relaxed_in": "r²SCAN+U (U = 2.4 eV on Ni)", "starting_structure": "a measured one from the Crystallography Open Database"}, "ground_state": {"method": "r²SCAN+U", "program": "dft", "energy_above_hull_meV_per_atom": 54, "magnetic_order": "ferromagnetic"}, "notes_on_the_results": {"notes": ["With 2% less and more volume (steps of 0.02 in ln V), and the shape and atoms relaxed, in the same magnetic order, the pressure changes by +3.62 and −3.23 GPa, which is a bulk modulus of 171 GPa. Each 1% of volume changes a by 0.28%, b by 0.50% and c by 0.21%.", "The integral of the spin density's size, which is 0.31 μB per atom, changes by −2.77% when squeezed and by +2.86% when stretched, so d ln m/d ln V is 1.41. The net moment doesn't change.", "Its elastic constants didn't settle whether the structure is mechanically stable, and these results are for it with its symmetry kept.", "The remaining notes are on the crystal's structure and ground state.", "Another structure of this formula, a measured one (COD 4002507) in space group P2_1/c, lies 5 meV per atom below the crystal.", "The crystal comes out as a metal with its U, which suits insulators: a U favours moments, and an order of charges or orbitals that would open a gap can be missed."]}, "run_times": {"this_property": ["r²SCAN+U relaxation in a fixed cell, 8 runs (20 atoms, 420 k-points, spin-polarised): from 42 s (2 steps) to 75 s (5 steps) on 16 vCPUs (AMD EPYC), summing to 7.7 min."]}}